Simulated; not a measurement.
{"formula": "KCa2(HPO4)(H2PO4)3·2H2O", "space_group": "P1", "property": "Bader charges", "method": {"name": "r²SCAN, with Bader's analysis of the density", "program": "our DFT code", "known_error": "In our tests on over 100 crystals, our DFT code's and VASP's mean charges of an element differed by 0.01 e in the median, and by about 0.3 e at most, in perchlorates, where our DFT code's match a calculation with all the electrons."}, "notes": ["Sites are numbered by element in the order of the structure's list, and are given only where an element's atoms differ by 0.05 e or more.", "A Bader charge is not an oxidation state: in a salt it's usually smaller, and in an alloy it also counts how the atoms share the space.", "Our own script averages the atoms' charges, and gives any maximum of the density on a bond between two like atoms of a non-metal or metalloid to those atoms.", "The remaining notes are on the crystal's structure and ground state.", "The gap in r²SCAN is typically 20 to 30% too narrow, by our tests."], "values": {"mean_charges_e": {"K": 0.9, "Ca": 1.69, "H": 0.65, "P": 3.87, "O": -1.5}, "charges_of_unlike_sites_e": {"O1": -1.5, "O2": -1.48, "O3": -1.54, "O4": -1.57, "O5": -1.57, "O6": -1.26, "O7": -1.55, "O8": -1.49, "O9": -1.55, "O10": -1.5, "O11": -1.55, "O12": -1.55, "O13": -1.26, "O14": -1.57, "O15": -1.57, "O16": -1.49, "O17": -1.48, "O18": -1.49}, "mean_basin_volumes_Å3": {"K": 20.8, "Ca": 11.7, "H": 1.5, "P": 2.9, "O": 16.9}}, "structure": {"cell": {"a": 5.65, "b": 6.231, "c": 12.24, "alpha": 76.39, "beta": 84.56, "gamma": 65.21}, "sites": [["K", "1a", -0.0097, -0.0017, 0.0141], ["Ca", "1a", 0.5106, 0.6839, 0.5696], ["Ca", "1a", 0.513, 0.2771, 0.3705], ["H", "1a", 0.1303, 0.056, 0.2669], ["H", "1a", 0.1415, 0.3958, 0.6577], ["H", "1a", 0.2859, 0.3084, 0.1684], ["H", "1a", 0.4679, 0.0413, 0.1713], ["H", "1a", 0.4682, 0.0083, 0.9491], ["H", "1a", 0.486, 0.4714, 0.9648], ["H", "1a", 0.5412, 0.9192, 0.7639], ["H", "1a", 0.7862, 0.6779, 0.7738], ["H", "1a", 0.8747, 0.5687, 0.2787], ["H", "1a", 0.8881, 0.9171, 0.6717], ["H", "1a", 0.9564, 0.4946, 0.9875], ["P", "1a", 0.0083, 0.7701, 0.3708], ["P", "1a", 0.0139, 0.193, 0.5655], ["P", "1a", 0.3326, 0.3723, 0.8333], ["P", "1a", 0.6259, 0.6149, 0.1093], ["O", "1a", 0.0413, 0.5788, 0.2993], ["O", "1a", 0.048, 0.947, 0.6502], ["O", "1a", 0.0637, 0.5307, 0.8686], ["O", "1a", 0.2577, 0.6623, 0.4367], ["O", "1a", 0.2694, 0.1251, 0.5041], ["O", "1a", 0.3664, 0.1529, 0.2208], ["O", "1a", 0.3766, 0.4147, 0.7077], ["O", "1a", 0.3779, 0.0937, 0.8724], ["O", "1a", 0.4149, 0.5672, 0.0634], ["O", "1a", 0.5509, 0.3911, 0.8949], ["O", "1a", 0.5851, 0.8811, 0.0653], ["O", "1a", 0.6404, 0.5484, 0.237], ["O", "1a", 0.6618, 0.8097, 0.7185], ["O", "1a", 0.7534, 0.8393, 0.4327], ["O", "1a", 0.763, 0.3026, 0.5005], ["O", "1a", 0.9035, 0.4464, 0.0681], ["O", "1a", 0.9764, 0.0145, 0.2832], ["O", "1a", 0.9777, 0.3863, 0.6364]], "relaxed_in": "r²SCAN", "starting_structure": "a calculated one from the Materials Project"}, "ground_state": {"method": "r²SCAN", "program": "our DFT code", "energy_above_hull_meV_per_atom": 1, "magnetic_order": "none"}, "run_times": {"this_property": ["Our DFT code, r²SCAN single point with Bader charges (36 atoms, 126 k-points): 44 s on 16 vCPUs (AMD EPYC)."]}}